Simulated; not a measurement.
{"formula": "KTlRhF6", "space_group": "P312", "property": "orbital make-up of the electronic states", "method": {"name": "r²SCAN, with Löwdin's projections of the states", "program": "our DFT code", "known_error": "In our tests on 61 crystals, our DFT code and VASP agreed within 0.05 eV on a centre and 1 point on a share nine times in ten, but another choice of orbitals often changes a share by 10 to 60% of itself, and typically moves a centre by 0.1 eV, or by 0.3 for an early metal's d and 0.7 for a metal's p."}, "notes": ["Our DFT code projects the states on free atoms' orbitals, made orthogonal by Löwdin's method, and our own script averages over energy, so counts and shares are approximate.", "A shell's centre is the mean energy of the middle 80% of its filled states, over all its element's atoms, and its marks are the means around their 10% and 90% points. Its count includes its share of the bonds, so a formally empty shell has one too.", "What a shell has below the lowest energy that is counted, as in the 2s bands of N, O and F, is left out, so its count can be short.", "Energies are from the valence-band top, and states are counted down to −12 eV, or −17 for K 3p and Tl 6s. A shell may have gaps between its marks, so its centre is a mean and needn't be a level. Weight in a distant band can pull a mark far out, and the centre too.", "The shares of the highest filled and the lowest empty state are means over any states that are degenerate with them. Those within 0.3 eV can differ, since a flatter band nearby can outweigh that state.", "The rest of the states lies in shells that aren't named, such as most elements' outer s, or in no orbital, as between the atoms. Most metals' empty p shells aren't projected on, so their neighbours' counts and shares take in part of that weight.", "These states are calculated without spin–orbit coupling, which would split Tl 6p.", "The remaining notes are on the crystal's structure and ground state.", "The magnetic orders were compared without spin–orbit coupling, which is strong on Rh, and can change which is lowest.", "r²SCAN can choose the wrong magnetic order, or give one to a crystal that really has none."], "caution": "The crystal's structure or ground state is in some doubt; see the notes after the results.", "structure": {"cell": {"a": 6.151, "c": 5.02}, "sites": [["K", "1a", 0, 0, 0], ["Tl", "1d", "1/3", "2/3", 0.5], ["Rh", "1f", "2/3", "1/3", 0.5], ["F", "6l", 0.4024, 0.0729, 0.7152]], "relaxed_in": "r²SCAN", "starting_structure": "a calculated one from the Alexandria database"}, "values": {"filled_shells": {"K 3p": {"electrons_per_atom": 6.0, "centre_eV": -11.81, "lower_mark_eV": -11.9, "upper_mark_eV": -11.8}, "Tl 6s": {"electrons_per_atom": 1.7, "centre_eV": -2.85, "lower_mark_eV": -6.2, "upper_mark_eV": -0.4}, "Tl 6p": {"electrons_per_atom": 0.4, "centre_eV": -4.3, "lower_mark_eV": -6.0, "upper_mark_eV": -1.6}, "Rh 4d": {"electrons_per_atom": 6.8, "centre_eV": -2.74, "lower_mark_eV": -6.2, "upper_mark_eV": -0.1}, "F 2p": {"electrons_per_atom": 5.6, "centre_eV": -4.06, "lower_mark_eV": -5.9, "upper_mark_eV": -2.4}}, "shares_within_0.3_eV_of_the_valence_band_top_percent": {"Rh 4d": 58, "F 2p": 32, "Tl 6s": 7, "Tl 6p": 1, "the rest": 2}, "shares_within_0.3_eV_of_the_conduction_band_bottom_percent": {"F 2p": 39, "Rh 4d": 38, "Tl 6s": 20, "the rest": 3}, "shares_of_the_highest_filled_state_percent": {"F 2p": 40, "Rh 4d": 33, "Tl 6s": 25, "the rest": 1}, "shares_of_the_lowest_empty_state_percent": {"Rh 4d": 44, "F 2p": 37, "Tl 6s": 14, "the rest": 5}}, "ground_state": {"method": "r²SCAN", "program": "our DFT code", "energy_above_hull_meV_per_atom": 66, "magnetic_order": "antiferromagnetic"}, "notes_on_the_results": {"notes": ["The highest energy at which K 3p holds most of the states is −11.77 eV, and the next band begins 1.85 eV above that.", "The remaining notes are on the crystal's structure and ground state.", "Without a U, the gap in r²SCAN of a compound with moments on an open d shell can be several times too narrow."]}, "run_times": {"this_property": ["Our DFT code, r²SCAN single point with density of states (18 atoms, 108 k-points, 726-point k-mesh for the density of states, spin-polarised): 1.7 min on 16 vCPUs (Intel Xeon)."]}}